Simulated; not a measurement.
{"formula": "Ti2Pd4Au3", "space_group": "C2/m", "property": "electric field gradients and quadrupole couplings", "method": {"name": "r²SCAN", "program": "our DFT code", "known_error": "These runs use's own PAW data, which differ from the ground state's."}, "notes": ["The gradients are for atoms at rest. Vzz is the tensor's principal value of largest size. A coupling is the size of eQVzz/h, for the isotope's tabulated quadrupole moment Q (Stone, IAEA, INDC(NDS)-0833, 2021). A site's number counts its element's sites in the structure's order.", "Spin–orbit coupling is left out, which can move the gradients at and beside Au. In our tests it moved some heavy elements' by next to nothing, and Bi's in Bi₂Se₃ by over half."], "caution": "Some of these results are doubtful; see the notes after them.", "values": {"sites": {"Ti": {"Vzz_1e21_V_per_m2": 1.22, "asymmetry": 0.18, "isotope": "49Ti", "quadrupole_coupling_size_MHz": 7.3, "highest_NQR_line_MHz": 1.56}, "Pd1": {"Vzz_1e21_V_per_m2": -3.35, "asymmetry": 0.92, "isotope": "105Pd", "quadrupole_coupling_size_MHz": 53.4, "highest_NQR_line_MHz": 14.3}, "Pd2": {"Vzz_1e21_V_per_m2": 3.96, "asymmetry": 0.32, "isotope": "105Pd", "quadrupole_coupling_size_MHz": 63.2, "highest_NQR_line_MHz": 18.6}, "Au1": {"Vzz_1e21_V_per_m2": -22.0, "asymmetry": 0.34, "Vzz_axis": "at 42° to its shortest bond (to Pd)", "isotope": "197Au", "quadrupole_coupling_size_MHz": 291, "highest_NQR_line_MHz": 148}, "Au2": {"Vzz_1e21_V_per_m2": -7.83, "asymmetry": 0.05, "Vzz_axis": "at 76° to its shortest bond (to Ti)", "isotope": "197Au", "quadrupole_coupling_size_MHz": 104, "highest_NQR_line_MHz": 51.8}}}, "structure": {"cell": {"a": 8.873, "b": 3.928, "c": 8.485, "beta": 107.59}, "sites": [["Ti", "4i", 0.3302, 0, 0.7781], ["Pd", "4i", 0.0021, 0, 0.3238], ["Pd", "4i", 0.3318, 0, 0.1081], ["Au", "2a", 0, 0, 0], ["Au", "4i", 0.3324, 0, 0.4401]], "relaxed_in": "r²SCAN", "starting_structure": "a calculated one from the Alexandria database"}, "ground_state": {"method": "r²SCAN", "program": "our DFT code", "energy_above_hull_meV_per_atom": 0, "magnetic_order": "none"}, "notes_on_the_results": {"notes": ["By Löwdin's projections in our DFT code, Au1's d orbitals hold 9.63 electrons, and dxy + dx²−y² − (dxz + dyz)/2 − dz² is −0.04, with z along the axis of Vzz; Au2's d orbitals hold 9.64 electrons, and dxy + dx²−y² − (dxz + dyz)/2 − dz² is −0.03, with z along the axis of Vzz. These counts move charge from anions to cations, so they compare only between sites with like neighbours, and to about 0.03 electron. A positive imbalance makes Vzz more positive, but uneven p orbitals, which aren't counted, often outweigh it.", "The gradient at Pd1 and Pd2 is what is left of large parts that cancel. In our repeats of gradients over 0.3 × 10²¹ V/m² that passed our other checks, our DFT code's and VASP's sizes differed by over a quarter at 3 of 36 sites of Pd.", "The gradient at Au1 and Au2 is less sure than the known error says. Those of linear gold(I) were 11 to 38% too small, and those of square-planar gold(III) up to 1.9 mm/s off, most of all where the measured one is near zero.", "At Ti, Pd1 and Pd2, a coarser mesh of k-points may change the gradient by up to a quarter, or by 0.04 × 10²¹ V/m² where it is small.", "Where the asymmetry is near 1, Vzz's sign and axis say little."]}, "run_times": {"this_property": ["Our DFT code, r²SCAN single point with electric field gradients (9 atoms, 3,072 k-points): 84 s on 16 vCPUs (Intel Xeon).", "Our DFT code, r²SCAN single point with electric field gradients on a coarser k-mesh as a check (9 atoms, 1,512 k-points): 3.0 min on 4 vCPUs (Intel Xeon).", "Our DFT code, r²SCAN single point (9 atoms, 640 k-points): 19 s on 16 vCPUs (AMD EPYC).", "Together these used 40 vCPU-minutes."]}}